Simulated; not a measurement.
{"property": "adsorption energy", "adsorbate": "W(NtBu)2(NMe2)2", "adsorbate_name": "bis(tert-butylimido)bis(dimethylamido)tungsten", "adsorbate_formula": "C12H30N4W", "surface": "bare Al(111)", "series": ["Adsorption of compounds of W on bare Al(111), changing the ligands", "Adsorption of W(NtBu)2(NMe2)2 on the close-packed faces of bare metals, changing the metal"], "definition": "The energy of the slab with one adsorbate, less those of the relaxed clean slab and the free adsorbate, so that a negative one means binding. It has no zero-point, thermal or spin–orbit term.", "method": "Plane-wave PAW DFT, with a dipole correction and Gaussian smearing of 0.2 eV, extrapolated to none. r²SCAN+rVV10 relaxed the slabs at a cutoff of 570 eV with a shifted 2×2 mesh, and their energies are single points with a shifted 3×3 mesh. rev-vdW-DF2 and vdW-DF2 each relaxed the lowest structure and its references again, with no search of its own (so a looser form may be lower in it) and with the slab scaled to its own lattice, at 510 eV (570 for vdW-DF2). The free adsorbate is in a box, at Γ with 0.01 eV of smearing, relaxed from a conformer that the learned potential OrbMol chose. The DFT code's cutoffs are the middle of a smooth edge, and its single points have its search for lower electronic states. The slab's runs have no spin, and that with the adsorbate was tested for a magnetic state.", "slab": "The slab was cut from the bulk crystal, with 4 atomic layers. The lowest 2 are held at the bulk's places. Its pattern was then repeated in a wider cell. Its cell has 84 Al, and one adsorbate on one side, which is 0.69 per nm².", "search": "The learned potential PET-MAD with D3 and another learned potential proposed poses from 240 starts and 48 further moves. DFT took a few steps in 10 trials, and went on to relax 2. The search was for the whole molecule, and didn't look for its reactions, whose products may lie much lower. Starts were put in contact, so a barrier may lie between the gas and a structure here.", "known_errors": "Against 16 measured energies of NH₃ and small organic molecules on Cu, Ag, Au and Pt, r²SCAN+rVV10 failed our check. It missed them by 0.22 eV on average (31% of their mean), always binding too strongly, and changes between like cases by 0.22 eV (42%). The other methods' errors in the energies were 11% in rev-vdW-DF2, 34% in vdW-DF2 and 55% in RPBE (4 cases). None of those adsorbates had W. Against the RPA on its own structures, on Cu, Ru, Mo and TiN, r²SCAN+rVV10 bound molecules more strongly by 0.42 eV on average (44%, in 38 cases), and atoms and radicals by 0.45 eV (12%, in 17). rev-vdW-DF2 did so by 21% and 13%. In 70 random cases, two searches that were at least as thorough as this one differed by over 0.05 eV in five (by up to 1.2 eV, or about 50%), and in a sixth only one of them found a minimum with the molecule whole. So a lower structure is missed in a few per cent or more. In 25 cases, 1.3 to 2 times the area moved the energy by 0.02 eV on average (1%), and 0.19 at most. On ten metallic faces two more held layers moved CO's and O's energies by 0.06 eV on average (2%), and by 0.13 at most.", "adsorption_energy_eV": {"r²SCAN+rVV10": -1.47, "rev-vdW-DF2": -1.46, "vdW-DF2": -0.75}, "agreement": "The 3 functionals agree on the sign. They span 0.72 eV, or 49% of r²SCAN+rVV10's value.", "log10_of_the_desorption_rate_per_s": {"about": "Only an estimate, which takes the binding energy for the barrier. Its prefactor of 1e16 per second is assumed, and could be off by two or three powers of ten. Each 0.1 eV of error in the energy is about another, and r²SCAN+rVV10 mostly binds too strongly, so the true rate is probably higher, and may lie outside the range. A reaction may come first.", "150 °C": {"r²SCAN+rVV10": -2, "range_over_the_functionals": [-2, 7]}, "300 °C": {"r²SCAN+rVV10": 3, "range_over_the_functionals": [3, 9]}}, "in_r²SCAN+rVV10": {"geometry": {"about": "A bond here is a distance within 0.4 Å of the sum of two covalent radii, or 0.3 Å with H.", "binding": "2 of its N are each bonded to 1 Al of the surface; its W is bonded to 2 Al of the surface.", "bonds_to_the_surface": {"adsorbate N (which had bonds to 2 C and 1 W) to surface Al": {"ang": [2.03, 2.03], "bond_index_ICOBI": [0.51, 0.51]}, "adsorbate W (which had bonds to 4 N) to surface Al": {"ang": [3.16, 3.16], "bond_index_ICOBI": [0.22, 0.11]}}, "height_of_its_lowest_N_over_the_outermost_Al_ang": 2.43, "its_most_changed_bonds_free_and_adsorbed_ang": {"W–N": [[1.965, 2.204], [1.965, 2.201], [1.766, 1.76], [1.766, 1.767]], "C–N": [[1.45, 1.48], [1.45, 1.48], [1.45, 1.48], [1.451, 1.479]]}, "largest_move_in_the_slab_but_for_H_ang": {"Al": 0.46}, "shortest_distance_to_its_periodic_images_ang": 4.71}, "parts_of_the_energy_eV": {"straining_the_slab": 0.44, "straining_the_adsorbate": 2.43, "between_its_periodic_images_without_the_slab": -0.01, "joining_the_two_in_those_shapes": -4.33}, "rVV10's_term_within_the_whole_eV": -0.98, "bader_charges_e": {"warning": "Some basins in these runs were ill defined or lay off the nuclei, so these charges are less sure than usual.", "net_on_the_adsorbate's_atoms": -0.79, "at_its_closest_bonds_before_and_after": {"adsorbate N (which had bonds to 2 C and 1 W)": [-1.22, -1.38], "adsorbate W (which had bonds to 4 N)": [2.5, 2.1], "surface Al": [0.02, 0.73]}}, "dipole_of_the_free_adsorbate_debye": 0.48, "work_function_clean_and_covered_eV": [4.13, 2.86], "other_relaxed_structures": [{"binding": "2 of its N are each bonded to 1 Al of the surface.", "closest_bonds": ["adsorbate N (which had bonds to 2 C and 1 W) to surface Al, 2.06 Å", "adsorbate N (which had bonds to 2 C and 1 W) to surface Al, 2.07 Å"], "energy_from_the_same_zero_eV": -1.28}], "structure": {"about": "In Å, from the slab's nearest atom, with z along the outward normal.", "cell_ang": [[12.924, 0.0, 0.0], [-6.462, 11.193, 0.0], [0.0, 0.0, 31.0]], "adsorbate": ["W -1.90 -1.46 2.41", "C -2.06 -3.09 6.01", "C -0.85 -2.65 5.19", "C 0.11 -3.83 4.97", "C -0.13 -1.54 5.97", "N -1.27 -2.15 3.90", "H -2.62 -3.89 5.51", "H -2.74 -2.25 6.18", "H -1.73 -3.47 6.98", "H 0.97 -3.52 4.38", "H 0.46 -4.21 5.93", "H -0.40 -4.64 4.44", "H -0.76 -0.66 6.07", "H 0.81 -1.25 5.49", "H 0.11 -1.90 6.98", "C -3.35 2.15 3.47", "C -3.84 0.70 3.63", "C -3.69 0.26 5.08", "C -5.32 0.64 3.22", "N -3.05 -0.17 2.77", "H -2.35 2.27 3.88", "H -3.35 2.45 2.42", "H -4.02 2.81 4.02", "H -4.08 -0.75 5.22", "H -2.64 0.27 5.38", "H -4.25 0.94 5.74", "H -5.45 0.91 2.17", "H -5.89 1.34 3.83", "H -5.73 -0.36 3.38", "C -0.13 1.04 2.71", "N -0.09 -0.26 2.01", "C 1.12 -0.96 2.51", "H 0.82 1.57 2.57", "H -0.94 1.65 2.32", "H -0.29 0.89 3.79", "H 2.02 -0.42 2.20", "H 1.17 -1.97 2.12", "H 1.09 -1.01 3.60", "C -2.75 -4.38 2.52", "N -3.31 -3.10 2.03", "C -4.59 -2.91 2.75", "H -1.75 -4.55 2.12", "H -3.40 -5.22 2.21", "H -2.69 -4.37 3.61", "H -5.11 -2.04 2.35", "H -4.42 -2.76 3.82", "H -5.23 -3.79 2.61"], "nearest_atoms_of_the_slab": ["Al 0.00 0.00 0.00", "Al -3.60 -3.13 0.02", "Al -1.78 -5.28 -0.54", "Al 1.90 -2.08 -0.55", "Al -4.58 1.67 -0.51", "Al 2.80 0.58 -0.48", "Al -1.79 2.18 -0.50", "Al -4.56 -5.81 -0.48", "Al -5.48 -1.02 -0.49", "Al -0.86 -2.62 -0.33", "Al -2.76 -0.45 -0.46", "Al -7.35 1.11 -0.45", "Al 0.98 2.70 -0.48", "Al -6.38 -3.68 -0.46", "Al -3.63 4.32 -0.44", "Al 1.00 -4.76 -0.44", "Al -2.71 -7.95 -0.45"]}}, "as_the_other_functionals_relaxed_it": {"rev-vdW-DF2": {"lattice_longer_by_percent": 1.3, "bond_from_its_N_to_Al_ang": 2.04}, "vdW-DF2": {"lattice_longer_by_percent": 2.6, "binding": "2 of its N are each bonded to 1 Al of the surface; its W is bonded to 1 Al of the surface.", "bond_from_its_N_to_Al_ang": 2.06}}, "orbital_levels_from_the_vacuum_eV": {"about": "An empty level within 1.2 eV of the vacuum is left out.", "r²SCAN+rVV10": {"free_adsorbate": {"highest_filled": -4.67}}}, "runs_below": "They are those on the slab with its adsorbate, and any that ran out of memory. The references' had like inputs, and are left out with their warnings. The first steps were stopped after six on purpose, which the DFT code can call a failure.", "run_times": ["relaxations with a learned potential, and not DFT (131 atoms): 55 s on one shared H100.", "search for poses with the learned potential PET-MAD-S 1.6.0 and D3 (131 atoms): 2,750 s on 16 vCPUs (AMD EPYC).", "r²SCAN+rVV10 first steps from several poses in the DFT code, 3 runs (131 atoms): 268 to 791 s each on 8 vCPUs (AMD EPYC, Intel Xeon).", "r²SCAN+rVV10 relaxation, 2 runs (131 atoms): 112 to 782 s each on 8 vCPUs (AMD EPYC, Intel Xeon).", "r²SCAN+rVV10 single point (131 atoms): 477 s on 16 vCPUs (AMD EPYC).", "r²SCAN+rVV10 single point (131 atoms): 765 s on 8 vCPUs (Intel Xeon).", "rev-vdW-DF2 relaxation (131 atoms): 425 s on 8 vCPUs (Intel Xeon).", "rev-vdW-DF2 single point (131 atoms): 271 s on 8 vCPUs (Intel Xeon).", "vdW-DF2 relaxation (131 atoms): 927 s on 8 vCPUs (Intel Xeon).", "vdW-DF2 single point (131 atoms): 132 s on 8 vCPUs (Intel Xeon)."]}